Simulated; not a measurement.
{"material": "Hf0.5Zr0.5O2 with Si on 6.25% of the cation sites, as a (111) film at +3% biaxial strain", "wanted": "its permittivity, stiffness and piezoelectric constants", "series": ["Hf0.5Zr0.5O2 with 2 Si on cation sites, in a cell of 32 formula units, as a (111) film: the strain changes", "Fluorite oxides with 2 Si on cation sites, in a cell of 32 formula units, as a (111) film at +3% strain: the host changes", "Hf0.5Zr0.5O2 with 2 X on cation sites, in a cell of 32 formula units, as a (111) film at +3% strain: the element X changes"], "method": "Plane-wave PAW DFT in our DFT code, at 0 K, in a neutral periodic cell of 32 formula units, Hf15Zr15Si2O64, with a smooth cutoff centred at 570 eV (510 in HSE06). Structures were searched with the learned potential PET-MAD, and relaxed on the forces of r²SCAN+rVV10. The cations are in one fixed quasi-random arrangement. The search for the tetragonal phase leans against forms in which Hf and Zr lose their eighth bond, so such a form can lie lower. The film is a bulk cell with no surfaces, whose plane is held at this strain from the same composition's stress-free polar phase (positive is tensile). It can stretch and shear out of that plane. The other phases are clamped to that plane, each in the lowest of the orientations that fit it best. One that wasn't found may last in an orientation that fits less well. Values in r²SCAN, PBEsol and LDA are each relaxed again in that functional, on its own lattice. Gaps are between the last filled and the first empty level on four k-points that include Γ, after a search for lower electronic states, and HSE06's are on the r²SCAN+rVV10 structures. Optical permittivities and Born charges are by perturbation theory, on k-points that our DFT code refines. The ions' harmonic response, the stiffness and the Berry phases are by finite differences on the k-point (¼, ¼, ¼).", "definitions": "Permittivities are relative and at fixed strain, stiffnesses are at fixed field, and piezoelectric constants are the proper ones. All are those of one domain, with no part from moving walls, hopping defects or a change of phase. Axes 1, 2 and 3 are x, y and z, which lie along or near each cell's a, b and c. In the polar phase a is the long axis, and c points along the polarisation as counted from the fluorite structure. The tetragonal phase has a cell like the fluorite's, and its fourfold axis is that of its largest shift, which is usually a. d33f is along the normal of the film, with the plane across it clamped. A mean is a third of the trace. Stiffnesses are the slopes of the stress in the strained state, and C13 is that of σ3. The effective polar frequency is that at which one vibration with all the Born charges' strength would give the ions' part of the permittivity. The shifts are means along axis 3, for a field or a strain along it, and linearity is tested only there. Coordinations are Hoppe's effective ones.", "known_errors": ["Mean errors of r²SCAN+rVV10 against measurements at room temperature, with marks that were set beforehand: monoclinic and polar fluorites' static permittivity, 17% on 4 values (mark 25%); bulk yttria-stabilised zirconia's static permittivity, 21% on 4 values (mark 20%) and 44% on 1 change with doping, which misses; doped tetragonal and cubic films' static permittivity, 41% on 6 values (mark 25%), which misses; yttria-stabilised zirconia's optical permittivity, 9% on 1 value (mark 10%).", "For HfO2 and its alloys alone, the sizes were off by these amounts: static permittivity −31 to +145% (8 values).", "For ZrO2 and its alloys alone, the sizes were off by these amounts: static permittivity −11 to +27% (6 values); optical permittivity +9% (1 value).", "Laboratories differ by up to about half on these permittivities. Stiffnesses, piezoelectric constants, strained films and uncompensated vacancies weren't checked against measurements.", "Against denser k-meshes, in one or two doped cells, the semilocal permittivities, stiffnesses and e33 moved by 0.2% at most, and the shears' e by under 2%, but the one k-point splits tetragonal HfO2's two equal principal values by up to 6%.", "In 16 polar cells VASP, along our DFT code's patterns of shifts, differed on average by 2.9% in the ions' part of ε33, 3.7% in e33 and 0.6% in C33.", "In 3 doped hafnias, the standard deviation between two or three quasi-random arrangements was 0 to 2% in the monoclinic phase's mean static permittivity, 1 to 5% in the polar one's, 18 to 39% in the tetragonal one's and 7 to 43% in e33.", "In 5 doped zirconias, the standard deviation between two or three quasi-random arrangements was 0 to 1% in the monoclinic phase's mean static permittivity, 1 to 10% in the polar one's, 2 to 7% in the tetragonal one's and 3 to 32% in e33."], "doubts": ["Some of these results are doubtful; see the notes after them."], "phases": {"polar orthorhombic (Pca2₁)": {"not_found": "It distorted past our own limits for counting it as that phase, or changed its variant. It ended 0.32 Å rms from the pure polar phase, with 5 atoms over 0.7 Å from its sites, and 33% of the way to the monoclinic phase."}, "tetragonal (P4₂/nmc)": {"orientation": "It has its fourfold axis at about 55° to the film's normal.", "mean_static_permittivity": {"r²SCAN+rVV10": 28.1, "r²SCAN": 29.5, "PBEsol": 29.6, "LDA": 27.8}, "static_permittivity_normal_to_the_film": {"r²SCAN+rVV10": 22.4, "r²SCAN": 22.8, "PBEsol": 23.5, "LDA": 22.2}, "static_permittivity's_principal_values": {"r²SCAN+rVV10": [20.3, 25.9, 38.1], "r²SCAN": [20.5, 26.4, 41.7], "PBEsol": [21.4, 27.5, 39.9], "LDA": [20.5, 26.5, 36.2]}, "mean_optical_permittivity": {"r²SCAN+rVV10": 4.75, "r²SCAN": 4.72, "PBEsol": 5.16, "LDA": 5.17}, "gap_eV": {"r²SCAN+rVV10": 4.58, "r²SCAN": 4.59, "PBEsol": 4.06, "LDA": 4.07, "HSE06": 5.74}, "lattice_constants_A": {"r²SCAN+rVV10": [5.236, 5.068, 5.157], "r²SCAN": [5.257, 5.082, 5.168], "PBEsol": [5.22, 5.062, 5.154], "LDA": [5.164, 5.022, 5.117]}, "share_of_Hf_and_Zr_with_eight_bonds_of_those_that_vacancies_allow": {"r²SCAN+rVV10": 0.23, "r²SCAN": 0.23, "PBEsol": 0.27, "LDA": 0.27}, "what_explains_them_in_r²SCAN+rVV10": {"angles_deg": [91.6, 92.9, 93.7], "volume_per_cation_site_A3": 34.09, "density_g_per_cm3": 7.803, "by_element": {"Si": {"coordination": 4.0, "bond_A": 1.663, "bader_charge_e": 3.31, "mean_born_charge_e": 3.79, "shift_against_O_pm_per_MV_per_cm": 0.14}, "Hf": {"coordination": 6.1, "bond_A": 2.115, "bader_charge_e": 2.73, "mean_born_charge_e": 5.2, "shift_against_O_pm_per_MV_per_cm": 1.13}, "Zr": {"coordination": 6.6, "bond_A": 2.152, "bader_charge_e": 2.7, "mean_born_charge_e": 5.3, "shift_against_O_pm_per_MV_per_cm": 1.17}, "O": {"coordination": 3.0, "bond_A": 2.073, "bader_charge_e": -1.38, "mean_born_charge_e": -2.58}}, "mean_stress_in_the_plane_GPa": 4.5, "anions'_mean_tetragonal_shift_along_a_b_c_A": [0.34, 0.01, 0.08], "effective_polar_frequency_per_cm": 267, "ions'_part_of_the_permittivity_33": {"linear": 26.0, "between fields of ±1 MV/cm": 26.0}}}, "monoclinic (P2₁/c)": {"orientation": "It has its long axis (when stress-free) at about 55° to the film's normal, its twofold axis at about 55° to the film's normal and the normal within its obtuse angle.", "mean_static_permittivity": {"r²SCAN+rVV10": 20.1, "r²SCAN": 20.1, "PBEsol": 20.8, "LDA": 19.6}, "static_permittivity_normal_to_the_film": {"r²SCAN+rVV10": 19.7, "r²SCAN": 19.6, "PBEsol": 20.6, "LDA": 19.6}, "static_permittivity's_principal_values": {"r²SCAN+rVV10": [16.5, 21.4, 22.4], "r²SCAN": [16.3, 20.9, 23.0], "PBEsol": [16.8, 22.0, 23.6], "LDA": [16.0, 20.7, 22.2]}, "mean_optical_permittivity": {"r²SCAN+rVV10": 4.75, "r²SCAN": 4.7, "PBEsol": 5.16, "LDA": 5.17}, "gap_eV": {"r²SCAN+rVV10": 4.29, "r²SCAN": 4.36, "PBEsol": 3.74, "LDA": 3.73, "HSE06": 5.43}, "lattice_constants_A": {"r²SCAN+rVV10": [5.185, 5.276, 4.983], "r²SCAN": [5.215, 5.281, 5.001], "PBEsol": [5.178, 5.274, 4.972], "LDA": [5.118, 5.241, 4.929]}, "what_explains_them_in_r²SCAN+rVV10": {"angles_deg": [91.2, 95.5, 91.9], "volume_per_cation_site_A3": 33.89, "density_g_per_cm3": 7.848, "by_element": {"Si": {"coordination": 5.2, "bond_A": 1.792, "bader_charge_e": 3.28, "mean_born_charge_e": 4.24, "shift_against_O_pm_per_MV_per_cm": 0.52}, "Hf": {"coordination": 6.6, "bond_A": 2.124, "bader_charge_e": 2.72, "mean_born_charge_e": 5.16, "shift_against_O_pm_per_MV_per_cm": 0.63}, "Zr": {"coordination": 6.6, "bond_A": 2.135, "bader_charge_e": 2.68, "mean_born_charge_e": 5.26, "shift_against_O_pm_per_MV_per_cm": 0.66}, "O": {"coordination": 3.1, "bond_A": 2.089, "bader_charge_e": -1.37, "mean_born_charge_e": -2.57}}, "mean_stress_in_the_plane_GPa": 1.0, "effective_polar_frequency_per_cm": 334, "ions'_part_of_the_permittivity_33": {"linear": 17.0, "between fields of ±1 MV/cm": 17.0}}}}, "changes": {"from": "Hf0.5Zr0.5O2 with Si on 6.25% of the cation sites, as a (111) film at 0% biaxial strain", "the tetragonal phase's static permittivity normal to the film, with its fourfold axis at about 55° to the film's normal": {"r²SCAN+rVV10": -12.8, "r²SCAN": -14.2, "PBEsol": -12.2, "LDA": -11.2, "methods_agree_on_the_sign": "yes", "note": "In at least one method the other case's tetragonal cell is far from its pure phase."}}, "r²SCAN+rVV10_structure_of_the_tetragonal_phase": {"cell_A": [[10.47, -0.22, -0.084], [-0.436, 10.127, -0.084], [-0.436, -0.22, 10.303]], "fractional_positions": {"Si": "0.0055 0.9972 0.0157; 0.2463 0.5015 0.2317", "Hf": "0.0267 0.0104 0.5046; 0.9885 0.2541 0.7296; 0.0044 0.5228 0.4945; 0.9833 0.7792 0.2693; 0.2612 0.2472 0.5146; 0.2617 0.7391 0.4725; 0.4816 0.2667 0.2698; 0.4854 0.2659 0.7736; 0.5259 0.4986 0.0121; 0.5197 0.4974 0.5164; 0.5043 0.7435 0.2483; 0.7336 0.0051 0.7262; 0.7697 0.2344 0.9747; 0.7638 0.2365 0.4723; 0.7469 0.7588 0.9939", "Zr": "0.0108 0.2577 0.2421; 0.9957 0.5057 0.0139; 0.9926 0.7605 0.7710; 0.2552 0.9948 0.2328; 0.2496 0.9808 0.7493; 0.2397 0.2438 0.0053; 0.2248 0.4905 0.7415; 0.2688 0.7216 0.9777; 0.4948 0.0104 0.9921; 0.4898 0.0105 0.4936; 0.5107 0.7423 0.7464; 0.7319 0.0020 0.2318; 0.7582 0.4923 0.2538; 0.7612 0.4916 0.7513; 0.7404 0.7612 0.4967", "O": "0.1682 0.1536 0.1723; 0.0993 0.1681 0.4067; 0.1516 0.1293 0.6492; 0.1064 0.0817 0.9277; 0.0817 0.3459 0.0749; 0.1463 0.4179 0.3221; 0.0968 0.3735 0.5952; 0.1497 0.3317 0.8393; 0.1774 0.5928 0.1173; 0.0897 0.6600 0.3821; 0.1677 0.6226 0.6071; 0.1045 0.6022 0.8752; 0.0748 0.9041 0.1295; 0.1466 0.8989 0.3727; 0.0833 0.8810 0.6378; 0.1646 0.8416 0.8620; 0.4048 0.1380 0.1225; 0.3487 0.1194 0.3798; 0.4043 0.1439 0.6207; 0.3505 0.1234 0.8736; 0.3341 0.3930 0.1598; 0.3977 0.3647 0.4134; 0.3536 0.3846 0.6529; 0.3969 0.3698 0.9135; 0.4255 0.6453 0.0838; 0.3340 0.6155 0.3221; 0.4169 0.6497 0.5772; 0.3559 0.6254 0.8322; 0.3325 0.8871 0.0914; 0.3956 0.8654 0.3527; 0.3327 0.8964 0.5928; 0.4103 0.8766 0.8495; 0.6606 0.1169 0.0883; 0.5974 0.1266 0.3460; 0.6521 0.1179 0.5873; 0.6017 0.1228 0.8462; 0.5905 0.3849 0.1578; 0.6509 0.3806 0.3996; 0.5969 0.3856 0.6591; 0.6533 0.3755 0.9007; 0.6707 0.6238 0.1266; 0.5936 0.6246 0.3759; 0.6635 0.6260 0.6294; 0.6063 0.6244 0.8767; 0.5842 0.8744 0.1135; 0.6441 0.8769 0.3653; 0.5889 0.8760 0.6126; 0.6599 0.8767 0.8646; 0.9153 0.1030 0.0889; 0.8533 0.1373 0.3316; 0.8956 0.1136 0.5922; 0.8553 0.1349 0.8332; 0.8455 0.3619 0.1238; 0.9019 0.3816 0.3738; 0.8435 0.3541 0.6271; 0.9012 0.3808 0.8666; 0.9227 0.6116 0.1582; 0.8450 0.6290 0.3958; 0.9193 0.6011 0.6519; 0.8551 0.6337 0.8933; 0.8278 0.8504 0.1607; 0.8946 0.8820 0.4086; 0.8348 0.8514 0.6646; 0.9186 0.8839 0.9238"}}, "notes_on_the_results": {"doubts": ["In every method the tetragonal cell has distorted with the cell's own period, and only 23 to 27% of the Hf and Zr that could have eight bonds keep them. That can halve its permittivity."]}, "run_times": ["one phase's search with PET-MAD, and its r²SCAN+rVV10 relaxations in our DFT code, 3 runs (96 atoms): 593 to 823 s each on 4 vCPUs (AMD EPYC).", "one phase's search with PET-MAD, and its r²SCAN+rVV10 relaxations in our DFT code, 3 runs (96 atoms): 344 to 672 s each on 8 vCPUs (AMD EPYC).", "one phase's r²SCAN+rVV10 relaxations in our DFT code as a clamped film, with starts and steps from PET-MAD, 3 runs (96 atoms): 323 to 608 s each on 8 vCPUs (Intel Xeon).", "r²SCAN+rVV10 relaxations and responses to fields and strains, for 2 phases, in our DFT code (96 atoms): 4,420 s on 16 vCPUs (AMD EPYC 9755).", "the phases relaxed again in r²SCAN, in our DFT code, with steps from PET-MAD (96 atoms): 522 s on 8 vCPUs (Intel Xeon).", "r²SCAN relaxations and responses to fields and strains, for 2 phases, in our DFT code (96 atoms): 798 s on 16 vCPUs (AMD EPYC).", "the phases relaxed again in PBEsol, in our DFT code, with steps from PET-MAD (96 atoms): 246 s on 8 vCPUs (AMD EPYC).", "PBEsol relaxations and responses to fields and strains, for 2 phases, in our DFT code (96 atoms): 3,130 s on 16 vCPUs (Intel Xeon).", "the phases relaxed again in LDA, in our DFT code, with steps from PET-MAD (96 atoms): 293 s on 8 vCPUs (AMD EPYC).", "LDA relaxations and responses to fields and strains, for 2 phases, in our DFT code (96 atoms): 957 s on 16 vCPUs (Intel Xeon).", "HSE06 single points in our DFT code, with a search for lower electronic states (96 atoms): 535 s on 16 vCPUs (AMD EPYC)."]}